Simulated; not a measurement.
{"property": "migration barrier of a dopant or an impurity", "host": "CdTe", "host_structure": "zinc-blende", "guest": "Ti", "defect": "interstitial Ti", "charge": 1, "unpaired_electrons": 3, "choice_of_charge": "A rough first look in r²SCAN tried the charges +4, +3, +2, +1 and 0, and set aside 0, for which it had no lowest form that held its carriers. This one was taken as the lowest of the rest over part of the gap. It needn't be the stable one at a given Fermi level.", "definition": "The highest point of the lowest path that was found on which the guest can travel without end in at least one direction, counted from the defect's lowest form (a form is a relaxed local minimum), at a fixed charge and spin. As for diffusion in equilibrium, the path needn't pass through that form, though a guest that starts there has to get out of it first. The guest may take a host atom's site while that atom stays beside it (within 3.3 Å for the lowest form, unless the path has a lower one, and about 4.7 Å on the way, or 0.3 Å more in the larger cell). It leaves out the energy to form the defect, and any trapping at others.", "method": "Plane-wave PAW DFT in our DFT code, on the host's r²SCAN lattice, with the supercell fixed and all atoms free. Forms were relaxed from many starts and joined by climbing-image elastic bands, in r²SCAN at 420 eV, in 64 sites with 2×2×2 k-points. The search then went on from its low forms and hops in 128 sites with one mean-value k-point. In all it took 89 relaxations and 27 bands in r²SCAN. r²SCAN's barrier is from single points on the deciding structures, at 520 eV with 2×2×2 k-points. HSE06's adds to each of those the change from r²SCAN to HSE06 in the 64-site cell, where both relaxed the forms and the bands. HSE06 had no search of its own. The number of unpaired electrons was held, and a path on which it changes could be lower. A charged cell has a uniform background, and no correction, which would nearly cancel in a barrier. There is no zero-point, thermal, spin–orbit or added dispersion term.", "known_errors": "Against measured barriers of interstitials, r²SCAN missed 13 in covalent semiconductors, mostly silicon, by 0.11 eV on average (at worst 0.75 too low); 5 of H, Li and He in TiO₂, SnO₂ and In₂O₃ by 0.42 eV on average (at worst 1.15 too low); and 10 loosely measured ones, most in nitrides, by 0.43 eV on average (at worst 1.15 too low). HSE06 did about as well. None was of a halogen or in HfO₂, ZrO₂ or Al₂O₃, and a measured barrier can include trapping or be along a harder direction. The search can miss a lower form or path. A second one, with other random starts and twice the effort, moved 3 of 97 barriers by over 0.1 eV. VASP, on the same structures, came within 0.02 eV of 18 r²SCAN barriers of closed-shell defects in hosts with a gap, on average, and 0.11 at worst.", "doubts": ["Some of these results are doubtful; see the notes after them."], "migration_barrier_eV": {"r2SCAN": 0.8, "HSE06": null}, "r2SCAN_barrier_is_for_travel": "in all three dimensions", "why_null": {"HSE06": "Its elastic band in the smaller cell didn't converge to a saddle."}, "directions": {"about": "These are r²SCAN's as relaxed, and those by extent count from form A. Directions and planes are in the conventional cell, and stand for their equivalents, which together may span more dimensions than one path does. All but the lowest had a lighter search, and so are upper bounds.", "r2SCAN_barriers_by_extent_of_travel_eV": {"in all three dimensions": 0.79}}, "path": {"about": "Structures and energies here are r²SCAN's as relaxed, before the final single points, and energies count from form A. A letter stands for all of a form's copies by symmetry, and a hop may be taken either way. Up to five of the lowest forms are listed, with those on the path. Other atoms than those named may lie well off their sites.", "forms": {"A": {"r2SCAN_energy_eV": 0.0, "is": "Ti between the sites. Nearest to the guest are 4 Cd at 3.03 to 3.06 Å and 6 Te at 3.21 to 3.22 Å."}, "B": {"r2SCAN_energy_eV": 0.26, "is": "Ti on a site of Cd, with a displaced Cd atom 2.9 Å from it. Nearest to the guest are 4 Te at 2.81 to 2.83 Å and 1 Cd at 2.91 Å."}, "C": {"r2SCAN_energy_eV": 0.41, "is": "Ti between the sites. Nearest to the guest are 3 Te at 2.84 to 2.88 Å, 3 Cd at 3.07 to 3.09 Å and 1 Te at 3.09 Å."}, "D": {"r2SCAN_energy_eV": 0.51, "is": "Ti on a site of Cd, with a displaced Cd atom 3.2 Å from it. Nearest to the guest are 4 Te at 2.79 to 2.85 Å and 1 Cd at 3.23 Å."}}, "hops": [{"hop": 1, "between": ["A", "C"], "largest_moves": "Ti by 2.4 Å", "r2SCAN_energies_along_it_eV": [0.0, 0.19, 0.79, 0.67, 0.48, 0.42], "is_the_highest": true, "its_moments_or_occupations_change_on_the_way": true}, {"hop": 2, "between": ["C", "C"], "largest_moves": "Ti by 0.6 Å", "r2SCAN_energies_along_it_eV": [0.41, 0.43, 0.46, 0.44, 0.41]}], "a_sequence_of_hops_that_repeats": [1, 2, 1], "at_the_highest_saddle": "Nearest to the guest are 3 Te at 2.85 to 2.86 Å and 3 Cd at 2.92 to 2.95 Å."}, "other_spins_with_energies_over_this_lowest_form": [{"unpaired_electrons": 1, "lowest_form_eV": {"r2SCAN_in_the_smaller_cell": 0.2}, "top_of_its_path_eV": {"r2SCAN_in_the_smaller_cell": 0.92}}], "r2SCAN_as_relaxed_by_sites_in_the_supercell_eV": {"64": 0.81, "128": 0.79, "64, for the larger cell's form and saddle": 0.81}, "structures": {"about": "The cells are the host's r²SCAN ones. The atoms are those within 4.5 Å of the guest, in Å from it, as r²SCAN relaxed them. The saddle needn't lie beside the lowest form.", "space_group": "F-43m (216)", "conventional_cell_ang": [[6.557, 0.0, 0.0], [0.0, 6.557, 0.0], [0.0, 0.0, 6.557]], "supercell_ang": [[0.0, 13.115, 13.115], [13.115, 0.0, 13.115], [13.115, 13.115, 0.0]], "lowest_form": ["Ti 0.00 0.00 0.00", "Cd 1.75 -1.74 1.75", "Cd 1.76 1.76 -1.76", "Cd -1.77 -1.77 -1.77", "Cd -1.77 1.76 1.77", "Te 0.00 3.21 0.01", "Te 0.00 -0.01 -3.21", "Te -0.01 -3.22 -0.01", "Te 3.22 0.00 -0.01", "Te -3.22 -0.01 0.01", "Te -0.01 0.01 3.22"], "highest_saddle": ["Ti 0.00 0.00 0.00", "Te 2.72 -0.60 -0.61", "Te -0.59 2.73 -0.64", "Te -0.59 -0.63 2.73", "Cd -2.45 1.12 1.13", "Cd 1.13 -2.48 1.12", "Cd 1.13 1.12 -2.49", "Cd -2.22 -2.24 -2.24", "Te -3.89 -0.61 -0.61", "Te -0.60 -3.92 -0.62", "Te -0.60 -0.62 -3.93"]}, "notes_on_the_results": {"doubts": ["The search reached its limit of time before it had tried every likely hop, so a lower path is likelier than usual."]}, "warnings_in_any_run_including_those_set_aside": {"cutoff_below_recommended": "The cutoff of 420 eV is below the recommended 500 eV.", "changed_orbitals": "An atom's p, d or f electrons moved to other orbitals or atoms between two SCF runs.", "neb_electronic_states": "The barrier may be based on energies from two different electronic states.", "neb_end_point": "The last end point has a residual force of 0.0623 eV/Å, so the barrier from this end point is underestimated."}, "run_times": ["a first look at one charge, with several r²SCAN relaxations side by side, in our DFT code (65 atoms): 5,466 s on 16 vCPUs (AMD EPYC).", "a stretch of the search, which is many r²SCAN relaxations and elastic bands, in our DFT code, 12 runs (65 to 129 atoms): 2,674 to 9,067 s each on 32 vCPUs (AMD EPYC, Intel Xeon).", "r²SCAN single point, in our DFT code, 6 runs (65 atoms): 145 to 446 s each on 16 vCPUs (AMD EPYC, Intel Xeon).", "r²SCAN single point, at the higher cutoff and on the finer mesh, in our DFT code, 2 runs (129 atoms): 793 to 1,879 s each on 16 vCPUs (AMD EPYC).", "r²SCAN single point, at the higher cutoff and on the finer mesh, in our DFT code (129 atoms): 1,483 s on 32 vCPUs (Intel Xeon).", "relaxations in r²SCAN and then in HSE06, in our DFT code (65 atoms): 782 s on 32 vCPUs (AMD EPYC).", "elastic bands in r²SCAN and then in HSE06, with their ends' relaxations, in our DFT code (65 atoms): 4,013 s on 32 vCPUs (AMD EPYC).", "HSE06 single point, in our DFT code (65 atoms): 446 s on 16 vCPUs (AMD EPYC).", "HSE06 single point, in our DFT code, 2 runs (65 atoms): 1,146 to 1,159 s each on 32 vCPUs (AMD EPYC)."]}